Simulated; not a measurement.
{"formula": "BaPtCuGa", "space_group": "R3m", "property": "Bader charges", "method": {"name": "r²SCAN, with Bader's analysis of the density", "program": "our DFT code", "known_error": "In our tests on over 100 crystals, our DFT code's and VASP's mean charges of an element differed by 0.01 e in the median, and by about 0.3 e at most, in perchlorates, where our DFT code's match a calculation with all the electrons."}, "notes": ["A Bader charge is not an oxidation state: in a salt it's usually smaller, and in an alloy it also counts how the atoms share the space.", "Our own script averages the atoms' charges, and gives any maximum of the density on a bond between two like atoms of a non-metal or metalloid to those atoms.", "Electrons between the atoms, as in an electride, count as an atom's unless the density has a maximum there.", "The values leave out spin–orbit coupling."], "structure": {"cell": {"a": 4.377, "c": 16.879}, "sites": [["Ba", "3a", 0, 0, 0], ["Pt", "3a", 0, 0, 0.1921], ["Cu", "3a", 0, 0, 0.8145], ["Ga", "3a", 0, 0, 0.5096]], "relaxed_in": "r²SCAN", "starting_structure": "a calculated one from the Alexandria database"}, "values": {"mean_charges_e": {"Ba": 1.26, "Pt": -1.32, "Cu": -0.19, "Ga": 0.25}, "mean_basin_volumes_Å3": {"Ba": 29.3, "Pt": 27.2, "Cu": 18.1, "Ga": 18.7}}, "ground_state": {"method": "r²SCAN", "program": "our DFT code", "energy_above_hull_meV_per_atom": 82, "magnetic_order": "none"}, "run_times": {"this_property": ["Our DFT code, r²SCAN single point with Bader charges (4 atoms, 2,560 k-points): 40 s on 4 vCPUs (AMD EPYC)."]}}